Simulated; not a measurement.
{"formula": "Ba2PdCuBi2", "space_group": "P-6m2", "property": "electric field gradients and quadrupole couplings", "method": {"name": "r²SCAN+rVV10", "program": "our DFT code", "known_error": "In our tests on 74 crystals, 83 quadrupole couplings of various elements lay typically 10% from the measured ones, and within 25% four times in five, though small ones can be far off."}, "notes": ["The gradients are for atoms at rest. Vzz is the tensor's principal value of largest size. A coupling is the size of eQVzz/h, for the isotope's tabulated quadrupole moment Q (Stone, IAEA, INDC(NDS)-0833, 2021, and for Bi arXiv:2503.19488). A site's number counts its element's sites in the structure's order. The gradients are calculated with harder PAW data than usual, which can change the gradients at elements other than Bi by about a tenth.", "Spin–orbit coupling is left out, which can move the gradients at and beside Bi. In our tests it moved some heavy elements' by next to nothing, and Bi's in Bi₂Se₃ by over half.", "The gradient at Pd is what is left of large parts that cancel. In our repeats of gradients over 0.3 × 10²¹ V/m² that passed our other checks, our DFT code's and VASP's sizes differed by over a quarter at 3 of 36 sites of Pd and 12 of 55 of Pt."], "caution": "Some of these results are doubtful; see the notes after them.", "values": {"sites": {"Ba": {"Vzz_1e21_V_per_m2": -3.1, "asymmetry": 0.0, "isotope": "137Ba", "quadrupole_coupling_size_MHz": 17.7, "highest_NQR_line_MHz": 8.85}, "Pd": {"Vzz_1e21_V_per_m2": 4.72, "asymmetry": 0.0, "isotope": "105Pd", "quadrupole_coupling_size_MHz": 75.3, "highest_NQR_line_MHz": 22.6}, "Cu": {"Vzz_1e21_V_per_m2": 5.25, "asymmetry": 0.0, "isotope": "63Cu", "quadrupole_coupling_size_MHz": 27.9, "highest_NQR_line_MHz": 14.0}, "Bi1": {"Vzz_1e21_V_per_m2": -36.2, "asymmetry": 0.0, "Vzz_axis": "along c", "isotope": "209Bi", "quadrupole_coupling_size_MHz": 369, "highest_NQR_line_MHz": 61.5}, "Bi2": {"Vzz_1e21_V_per_m2": -41.7, "asymmetry": 0.0, "Vzz_axis": "along c", "isotope": "209Bi", "quadrupole_coupling_size_MHz": 426, "highest_NQR_line_MHz": 70.9}}}, "structure": {"cell": {"a": 4.685, "c": 9.732}, "sites": [["Ba", "2g", 0, 0, 0.2456], ["Pd", "1c", "1/3", "2/3", 0], ["Cu", "1f", "2/3", "1/3", 0.5], ["Bi", "1d", "1/3", "2/3", 0.5], ["Bi", "1e", "2/3", "1/3", 0]], "relaxed_in": "r²SCAN+rVV10", "starting_structure": "a calculated one from the Open Quantum Materials Database"}, "ground_state": {"method": "r²SCAN+rVV10", "program": "our DFT code", "energy_above_hull_meV_per_atom": 44, "magnetic_order": "none"}, "notes_on_the_results": {"notes": ["By Löwdin's projections, Bi1's p orbital along the axis of Vzz holds 1.42 electrons, and the two across it 1.28 each on average; Bi2's p orbital along the axis of Vzz holds 1.39 electrons, and the two across it 1.15 each on average. These counts move charge from anions to cations, so they compare only between sites with like neighbours, and to about 0.03 electron. In our tests such counts followed large changes of a gradient, but not always those of about 10%.", "At Ba, Pd and Cu, a coarser mesh of k-points may change the gradient by up to a quarter, or by 0.04 × 10²¹ V/m² where it is small.", "The remaining notes are on the crystal's structure and ground state.", "Spin–orbit coupling takes the ground state's density of states at the Fermi level from 0.25 to 0.33 per eV per atom."]}, "run_times": {"this_property": ["Our DFT code, r²SCAN+rVV10 single point with electric field gradients (6 atoms, 2,700 k-points, 800 eV cutoff): 48 s on 16 vCPUs (AMD EPYC).", "Our DFT code, r²SCAN+rVV10 single point with electric field gradients (6 atoms, 1,372 k-points, 800 eV cutoff): 1.8 min on 4 vCPUs (AMD EPYC).", "Our DFT code, r²SCAN+rVV10 single point (6 atoms, 605 k-points): 28 s on 4 vCPUs (AMD EPYC).", "Together these used 22 vCPU-minutes."]}}